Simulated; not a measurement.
{"formula": "CeNbO4", "space_group": "C2/c", "property": "surface energy and band edges", "of": {"face": "(1 1 -1)", "termination": "O, with Nb at 0.59 Å beneath it as cut"}, "method": {"name": "r²SCAN+U (U = 1 eV on Ce) on a slab, with HSE06 for the band edges that are marked so", "program": "dft", "known_error": "Magnets with a gap are untested, and on ten faces of other crystals ionisation energies were on average 0.8 eV too low in r²SCAN and 0.4 eV off in HSE06, and up to 1.7 and 1.1 too low. No slab in those tests had a U."}, "notes": ["The slab was started in the crystal's magnetic order, and no other was tried at the face.", "The band edges are the crystal's own, and leave out the face's states in the gap.", "The moments are sizes, for each element's outermost atoms, however deep those lie. Each is within a sphere whose radius is about 0.4 of its atom's shortest bond, so a change in that bond at the face changes the value by that alone.", "The cut parts a slightly buckled plane of atoms, and a face that ends in the whole plane can have very different values.", "The cut breaks 11.5 Nb–O (1.85 to 2.54 Å) and 5.8 Ce–O (2.47 Å) bonds per nm², for the two new faces together.", "The slab is bare and stoichiometric. A learned potential (PET-OMat) chose its cut and starting positions, from which r²SCAN+U relaxed it, with its middle held. A reconstruction may have been missed.", "The remaining notes are on the crystal's structure and ground state.", "In our tests on UO₂, CeO₂ and CeF₃, the gap in r²SCAN+U was about 1 to 3 eV too narrow (against the measured gaps in Chen and Kaltsoyannis, J. Phys. Chem. C 126, 11426, 2022; Lukens et al., Chemical Science, 2023; and Itoh et al., Journal of Luminescence, 2009).", "r²SCAN+U can choose the wrong magnetic order, or give one to a crystal that really has none."], "caution": "Some of these results are doubtful; see the notes after them.", "values": {"surface_energy_J_per_m2": 1.21, "ionisation_energy_eV": 5.6, "electron_affinity_eV": 4.31, "ionisation_energy_hse06_eV": 6.93, "electron_affinity_hse06_eV": 4.03, "gap_at_face_eV": 0.93, "filled_surface_states_above_valence_top_eV": 0.37, "tensile_surface_stress_averaged_over_directions_N_per_m": -1.0, "outer_atoms_move_out_from_slab_middle_A": {"O": 0.55}, "moment_within_spheres_of_topmost_atoms_μB": {"Ce": 0.94}, "their_moment_within_spheres_in_the_crystal_μB": {"Ce": 0.94}}, "structure": {"cell": {"a": 7.322, "b": 11.452, "c": 5.206, "beta": 131.24}, "sites": [["Ce", "4e", 0, 0.1292, 0.25], ["Nb", "4e", 0, 0.6055, 0.25], ["O", "8f", 0.1519, 0.2946, 0.6617], ["O", "8f", 0.2388, 0.4666, 0.1856]], "relaxed_in": "r²SCAN+U (U = 1 eV on Ce)", "starting_structure": "a measured one from the Crystallography Open Database", "slab": {"atoms": 60, "thickness_A": 23.6, "surface_cell": {"a": 5.52, "b": 6.8, "gamma": 112.3}}}, "ground_state": {"method": "r²SCAN+U", "program": "dft", "energy_above_hull_meV_per_atom": 0, "magnetic_order": "ferromagnetic", "kind_of_order_is_decided_in_this_method": false}, "notes_on_the_results": {"notes": ["Relaxing forms new Nb–O bonds of 1.94 Å in place of severed ones.", "It moves O atoms by up to 1.8 Å, so the values are of a face that has rearranged, and may no longer end as it was cut.", "In HSE06 the crystal and the slab may have their open shells in different states, so its band edges are less sure.", "In the slab's middle, the orbitals that have a U started from the crystal's own filling. Near its faces they went on from a thinner slab's, which had started from that too. The free atoms were slightly shaken. Some or all of the outer Ce ions ended in another filling than the crystal's. The outer ions' other fillings weren't searched, and one may lie lower.", "Another cut of this face gives 1.05 J/m².", "The remaining notes are on the crystal's structure and ground state.", "The magnetic order is undecided, since the lowest states are too close to rank with confidence.", "The gap depends on the order: in r²SCAN+U and on the same k-points, another state, with opposed spins and no net moment, has a gap that is 0.08 eV wider."]}, "run_times": {"this_property": ["The learned potential PET-OMat, first guess at the structure, which DFT may not use (12 atoms): 10 s on 4 vCPUs (AMD EPYC).", "The learned potential PET-OMat, screening and relaxations of candidate slabs, 3 runs (at most 96 atoms): from 74 s (1 face) to 8.0 min (14 faces) on 16 vCPUs (AMD EPYC), summing to 11 min.", "r²SCAN+U relaxation in a fixed cell, with its SCF unconverged, 2 runs (spin-polarised, cell with vacuum): 4.3 min (24 atoms, 12 k-points) and 5.2 min (36 atoms, 9 k-points) on 16 vCPUs (AMD EPYC).", "r²SCAN+U relaxation in a fixed cell, 12 runs (spin-polarised): from 99 s (12 atoms, 60 k-points, 6 steps) to 68 min (60 atoms, 16 k-points, cell with vacuum, 8 steps) on 16 vCPUs (AMD EPYC), summing to 5.1 h.", "r²SCAN+U single point, 3 runs (12 atoms, spin-polarised): from 58 s (60 k-points) to 69 s (72 k-points) on 4 vCPUs (AMD EPYC), summing to 3.2 min.", "r²SCAN+U single point, 13 runs (spin-polarised): from 44 s (24 atoms, 9 k-points, cell with vacuum) to 10 min (60 atoms, 30 k-points, cell with vacuum) on 16 vCPUs (AMD EPYC), summing to 40 min.", "r²SCAN+U single point with band energies, 4 runs (spin-polarised, cell with vacuum): from 4.8 min (36 atoms, 16 k-points, bands at 38 k-points) to 25 min (60 atoms, 30 k-points, bands at 29 k-points) on 16 vCPUs (AMD EPYC), summing to 66 min.", "r²SCAN+U single point with band energies (12 atoms, 45 k-points, bands at 1 k-point, spin-polarised): 32 s on 4 vCPUs (AMD EPYC).", "HSE06 single point with band energies (12 atoms, 45 k-points, bands at 3 k-points, spin-polarised): 2.7 min on 16 vCPUs (AMD EPYC).", "HSE06 single point, 4 runs (spin-polarised, cell with vacuum): from 35 min (24 atoms, 9 k-points) to 3.6 h (36 atoms, 9 k-points) on 16 vCPUs (AMD EPYC), summing to 7.0 h.", "HSE06 single point, with its SCF unconverged, 3 runs (36 atoms, spin-polarised, cell with vacuum): from 3.3 min (6 k-points) to 8.6 min (9 k-points) on 16 vCPUs, summing to 17 min.", "Together these used 233 vCPU-hours.", "These runs were for 4 cuts of its faces together."]}}